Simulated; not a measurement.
{"formula": "Mn2Al13", "space_group": "P-1", "property": "plasma frequency and Fermi velocity", "method": {"name": "r²SCAN", "program": "The DFT code and BoltzTraP2 26.3.1", "known_error": "In our tests on 28 metals, its plasma frequencies missed the measured ones by 13% in the median and were mostly too high, most of all in the magnets Fe and FeSn, at 1.7 and 2.6 times the measured."}, "notes": ["BoltzTraP2 interpolated the bands from 14878 irreducible k-points. The sums over the Fermi surface are at 300 K, without spin–orbit coupling. The plasma frequency is Drude's, unscreened. All electrons are taken to have one mean free path λ, which isn't calculated. Correlations that make electrons heavier are left out.", "These are the figures of the magnetic order that is given, and can change much with that order.", "The remaining notes are on the crystal's structure and ground state.", "r²SCAN can give a metal moments that are too large, or that the real one lacks, and can choose the wrong order."], "values": {"plasma_frequency_eV": 3.25, "rms_fermi_velocity_1e5_m_per_s": 4.15, "resistivity_times_mean_free_path_1e-16_ohm_m2": 21.0, "lowest_plasma_frequency_eV": 2.87, "highest_plasma_frequency_eV": 3.65, "resistivity_times_mean_free_path_along_best_axis_1e-16_ohm_m2": 17.1, "resistivity_times_mean_free_path_along_worst_axis_1e-16_ohm_m2": 26.0}, "structure": {"cell": {"a": 4.904, "b": 6.895, "c": 7.454, "alpha": 73.02, "beta": 88.75, "gamma": 76.1}, "sites": [["Mn", "2i", 0.1771, 0.3201, 0.9459], ["Al", "1a", 0, 0, 0], ["Al", "2i", 0.0292, 0.7169, 0.3533], ["Al", "2i", 0.1651, 0.3323, 0.2803], ["Al", "2i", 0.2807, 0.9121, 0.5468], ["Al", "2i", 0.3167, 0.6705, 0.9355], ["Al", "2i", 0.4018, 0.4756, 0.6631], ["Al", "2i", 0.4822, 0.9668, 0.1871]], "relaxed_in": "r²SCAN", "starting_structure": "a calculated one from the Alexandria database"}, "ground_state": {"method": "r²SCAN", "program": "dft", "energy_above_hull_meV_per_atom": 62, "magnetic_order": "antiferromagnetic"}, "notes_on_the_results": {"notes": ["The plasma frequency is 3.65 eV at 25° from the normal to the ac plane, 3.18 at 29° from a and 2.87 at 28° from the normal to the ab plane, with a root mean square of 3.25.", "The resistivity times λ is 17.1 × 10⁻¹⁶ Ω m² at 26° from the normal to the ac plane, 21.6 at 36° from a and 26.0 at 35° from the normal to the ab plane, with a harmonic mean of 21.0."]}, "run_times": {"this_property": ["r²SCAN single point with band energies, 54 runs (30 atoms, 210 k-points, spin-polarised): from 55 s (bands at 88 k-points) to 2.0 min (bands at 498 k-points) on 16 vCPUs (AMD EPYC), summing to 82 min.", "BoltzTraP2, band interpolation and Boltzmann transport, 4 runs (30 atoms, 20 bands): from 3 s (88 irreducible k-points) to 23 s (1,951 irreducible k-points) on 4 vCPUs, summing to 36 s.", "BoltzTraP2, band interpolation and Boltzmann transport, 2 runs (30 atoms, 20 bands): 86 s (5,482 irreducible k-points) and 13 min (14,878 irreducible k-points) on 32 vCPUs.", "Together these used 29 vCPU-hours."]}}